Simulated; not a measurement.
{"material": "TaCo₂ on Ge(001)", "family": "metallic compounds on silicon and germanium", "design": {"semiconductor": "Ge", "face": "(001)", "contact": "TaCo2"}, "method": "Our DFT code. The contact is strained by up to 7% to fit the semiconductor's face, in up to eight orientations. For each, the learned potential PET-MAD searches where the two crystals end and how their outer atoms lie. Cells are ranked by its interface energy plus its energy for straining 1 nm of the contact. The lowest four, of those within 0.4 J/m² of the lowest, are relaxed in r²SCAN with PAW at 480 eV. Each alternates semiconductor and contact, with no vacuum and two interfaces, which are searched separately. Unless the face is polar, its barrier is the mean of the two. The electrostatic potential in the semiconductor's middle places the bulk's HSE06 band edges against r²SCAN's Fermi level, and the result is the mean over the cells. A cell's k-mesh is shifted to leave out the zone's centre and its other high-symmetry points, so that r²SCAN's narrow gap holds the Fermi level back less. VASP supplied the edges' small steps from the k-mesh to the true extrema, and the valence edge's rise by spin–orbit coupling.", "check_against_measurements": {"summary": "This method failed its comparison with measurements on such contacts. Against published barriers of 12 compound contacts on Si and Ge, half of them sputtered nitrides and most with one reading, it was 0.30 eV off (root mean square). The difference between two contacts was 0.36 eV off, which is worse than the 0.26 eV of predicting none, and had the right sign in only 7 of 18 pairs that differ by 0.2 eV or more. Three of the nitrides, including the worst miss, had an amorphous layer at the interface, which the calculation lacks, but it fails without them too. SiGe and interface energies are unchecked. So these values are this method's, and aren't known to be a real contact's.", "properties": {}}, "known_limit": "In the comparison with measurements, six of the seven contacts on Ge whose electron barriers were calculated under 0.35 eV measure 0.49 to 0.60 eV. So a low calculated electron barrier on Ge, or a high one for holes, is probably not a real contact's.", "no_result": "2 of its 2 cells gave no result, as their electrons didn't reach self-consistency, their distances or energies were impossible, or their runs were lost.", "run_times": ["structure search with the learned potential PET-MAD, 3 runs (183 to 199 atoms): 807 to 1,114 s each on 16 vCPUs (AMD EPYC)."]}